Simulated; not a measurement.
{"formula": "KSnCl2F", "space_group": "P2_1/m", "property": "Bader charges", "method": {"name": "r²SCAN+rVV10, with Bader's analysis of the density", "program": "our DFT code", "known_error": "In our tests on over 100 crystals, our DFT code's and VASP's mean charges of an element differed by 0.01 e in the median, and by about 0.3 e at most, in perchlorates, where our DFT code's match a calculation with all the electrons."}, "notes": ["A Bader charge is not an oxidation state: in a salt it's usually smaller, and in an alloy it also counts how the atoms share the space.", "Our own script averages the atoms' charges, and gives any maximum of the density on a bond between two like atoms of a non-metal or metalloid to those atoms.", "The values leave out spin–orbit coupling.", "The remaining notes are on the crystal's structure and ground state.", "The gap of a halide in r²SCAN+rVV10 is typically 25 to 35% too narrow, by our tests."], "structure": {"cell": {"a": 7.565, "b": 4.087, "c": 8.15, "beta": 107.07}, "sites": [["K", "2e", 0.1691, 0.25, 0.3736], ["Sn", "2e", 0.6425, 0.25, 0.1691], ["Cl", "2e", 0.1233, 0.25, 0.8745], ["Cl", "2e", 0.5326, 0.25, 0.6935], ["F", "2e", 0.8231, 0.25, 0.4114]], "relaxed_in": "r²SCAN+rVV10", "starting_structure": "a calculated one from the Alexandria database"}, "values": {"mean_charges_e": {"K": 0.88, "Sn": 1.37, "Cl": -0.73, "F": -0.8}, "mean_basin_volumes_Å3": {"K": 19.8, "Sn": 21.5, "Cl": 31.8, "F": 15.5}}, "ground_state": {"method": "r²SCAN+rVV10", "program": "our DFT code", "energy_above_hull_meV_per_atom": 0, "magnetic_order": "none"}, "run_times": {"this_property": ["Our DFT code, r²SCAN+rVV10 single point with Bader charges (10 atoms, 168 k-points): 11 s on 16 vCPUs (Intel Xeon)."]}}